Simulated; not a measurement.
{"formula": "Na5UO2(HSO4)(SO4)3·H2O", "space_group": "P-1", "property": "Bader charges", "method": {"name": "r²SCAN, with Bader's analysis of the density", "program": "our DFT code", "known_error": "In our tests on over 100 crystals, our DFT code's and VASP's mean charges of an element differed by 0.01 e in the median, and by about 0.3 e at most, in perchlorates, where our DFT code's match a calculation with all the electrons."}, "notes": ["Sites are numbered by element in the order of the structure's list, and are given only where an element's atoms differ by 0.05 e or more.", "A Bader charge is not an oxidation state: in a salt it's usually smaller, and in an alloy it also counts how the atoms share the space.", "Our own script averages the atoms' charges, and gives any maximum of the density on a bond between two like atoms of a non-metal or metalloid to those atoms.", "The values leave out spin–orbit coupling.", "The remaining notes are on the crystal's structure and ground state.", "Where empty 5f levels set the gap, that in r²SCAN can be far narrower than a hybrid functional's, and we haven't tested it against measurement.", "With spin–orbit coupling a gap in r²SCAN is usually too narrow, so it needn't be nearer the real one than the gap without."], "caution": "The crystal's structure or ground state is in some doubt; see the notes after the results.", "structure": {"cell": {"a": 5.285, "b": 11.469, "c": 13.516, "alpha": 102.32, "beta": 97.79, "gamma": 91.48}, "sites": [["Na", "1a", 0, 0, 0], ["Na", "1g", 0, 0.5, 0.5], ["Na", "2i", -0.0011, 0.5044, 0.7534], ["Na", "2i", 0.0509, 0.7877, 0.1776], ["Na", "2i", 0.4193, 0.029, 0.3867], ["Na", "2i", 0.4674, 0.6746, 0.4099], ["U", "2i", 0.4794, 0.2728, 0.0793], ["H", "2i", 0.0278, 0.9226, 0.7544], ["H", "2i", 0.1388, 0.1974, 0.2862], ["H", "2i", 0.0585, 0.8646, 0.5991], ["S", "2i", 0.0453, 0.1739, 0.5652], ["S", "2i", 0.4659, 0.3875, 0.3518], ["S", "2i", 0.4705, 0.6031, 0.1432], ["S", "2i", 0.4863, 0.0267, 0.8623], ["O", "2i", 0.0429, 0.3043, 0.5825], ["O", "2i", 0.0706, 0.1283, 0.3069], ["O", "2i", 0.0694, 0.8742, 0.359], ["O", "2i", 0.1378, 0.8788, 0.5372], ["O", "2i", 0.1674, 0.2349, 0.0083], ["O", "2i", 0.2048, 0.6953, 0.8537], ["O", "2i", 0.2059, 0.0212, 0.8589], ["O", "2i", 0.2526, 0.3766, 0.8302], ["O", "2i", 0.3016, 0.1331, 0.5505], ["O", "2i", 0.2857, 0.5547, 0.6515], ["O", "2i", 0.2916, 0.48, 0.3906], ["O", "2i", 0.3342, 0.6405, 0.2317], ["O", "2i", 0.3422, 0.3286, 0.2435], ["O", "2i", 0.3707, 0.6695, 0.0639], ["O", "2i", 0.3879, 0.8986, 0.0371], ["O", "2i", 0.4002, 0.4732, 0.0991], ["O", "2i", 0.4141, 0.0947, 0.1432], ["O", "2i", 0.4372, 0.924, 0.2207], ["O", "2i", 0.4868, 0.2962, 0.4124]], "relaxed_in": "r²SCAN", "starting_structure": "a measured one from the Crystallography Open Database"}, "values": {"mean_charges_e": {"Na": 0.91, "U": 3.14, "H": 0.65, "S": 4.08, "O": -1.36}, "charges_of_unlike_sites_e": {"S1": 4.04, "S2": 4.08, "S3": 4.1, "S4": 4.08, "O1": -1.44, "O2": -1.25, "O3": -1.44, "O4": -1.36, "O5": -0.94, "O6": -0.92, "O7": -1.44, "O8": -1.44, "O9": -1.44, "O10": -1.46, "O11": -1.47, "O12": -1.45, "O13": -1.39, "O14": -1.4, "O15": -1.41, "O16": -1.39, "O17": -1.41, "O18": -1.43, "O19": -1.44}, "mean_basin_volumes_Å3": {"Na": 8.8, "U": 14.5, "H": 1.7, "S": 3.5, "O": 16.5}}, "ground_state": {"method": "r²SCAN", "program": "our DFT code", "energy_above_hull_meV_per_atom": 0, "magnetic_order": "none"}, "notes_on_the_results": {"notes": ["The remaining notes are on the crystal's structure and ground state.", "The ground state's band edges weren't searched for again with spin–orbit coupling, so its gap with that may be too wide."]}, "run_times": {"this_property": ["Our DFT code, r²SCAN single point with Bader charges (64 atoms, 63 k-points): 85 s on 16 vCPUs (AMD EPYC)."]}}